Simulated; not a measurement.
{"formula": "Cs2CoPd2Se4", "space_group": "Fmmm", "property": "Bader charges", "method": {"name": "r²SCAN+rVV10, with Bader's analysis of the density", "program": "our DFT code", "known_error": "In our tests on over 100 crystals, our DFT code's and VASP's mean charges of an element differed by 0.01 e in the median, and by about 0.3 e at most, in perchlorates, where our DFT code's match a calculation with all the electrons."}, "notes": ["A Bader charge is not an oxidation state: in a salt it's usually smaller, and in an alloy it also counts how the atoms share the space.", "Our own script averages the atoms' charges, and gives any maximum of the density on a bond between two like atoms of a non-metal or metalloid to those atoms.", "The remaining notes are on the crystal's structure and ground state.", "r²SCAN's large moments can open a gap in a chalcogenide or pnictide of Fe, Co or Ni that is really a metal, as FeSe is, though a real gap may also be over twice as wide.", "r²SCAN+rVV10 can choose the wrong magnetic order, or give one to a crystal that really has none."], "caution": "The crystal's structure or ground state is in some doubt; see the notes after the results.", "values": {"mean_charges_e": {"Cs": 0.79, "Co": 0.52, "Pd": 0.08, "Se": -0.56}, "mean_basin_volumes_Å3": {"Cs": 36.6, "Co": 14.6, "Pd": 20.6, "Se": 30.5}}, "structure": {"cell": {"a": 6.517, "b": 10.671, "c": 14.445}, "sites": [["Cs", "8i", 0, 0, 0.3435], ["Co", "4a", 0, 0, 0], ["Pd", "8e", 0.25, 0.25, 0], ["Se", "16m", 0, 0.1614, 0.1106]], "relaxed_in": "r²SCAN+rVV10", "starting_structure": "a calculated one, made by putting other elements into a structure from the Materials Project or the Crystallography Open Database and relaxing it with the learned potential PET-OMat"}, "ground_state": {"method": "r²SCAN+rVV10", "program": "our DFT code", "energy_above_hull_meV_per_atom": 30, "magnetic_order": "antiferromagnetic"}, "notes_on_the_results": {"notes": ["The remaining notes are on the crystal's structure and ground state.", "In its magnetic order, a distortion strains the crystal by up to 1.1% and shifts atoms by up to 0.02 Å, which is averaged out in the structure that is given."]}, "run_times": {"this_property": ["Our DFT code, r²SCAN+rVV10 single point with Bader charges, with its SCF unconverged (36 atoms, 64 k-points, spin-polarised): 9.7 min on 16 vCPUs (AMD EPYC).", "Our DFT code, r²SCAN+rVV10 single point with Bader charges (36 atoms, 64 k-points, spin-polarised): 25 min on 32 vCPUs (Intel Xeon).", "Together these used 16 vCPU-hours."]}}